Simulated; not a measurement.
{"formula": "CsYbGaS3", "space_group": "Cmcm", "property": "Bader charges", "method": {"name": "r²SCAN+rVV10, with Bader's analysis of the density", "program": "our DFT code", "known_error": "In our tests on over 100 crystals, our DFT code's and VASP's mean charges of an element differed by 0.01 e in the median, and by about 0.3 e at most, in perchlorates, where our DFT code's match a calculation with all the electrons."}, "notes": ["A Bader charge is not an oxidation state: in a salt it's usually smaller, and in an alloy it also counts how the atoms share the space.", "Our own script averages the atoms' charges, and gives any maximum of the density on a bond between two like atoms of a non-metal or metalloid to those atoms.", "Electrons between the atoms, as in an electride, count as an atom's unless the density has a maximum there.", "The values leave out spin–orbit coupling.", "The remaining notes are on the crystal's structure and ground state.", "r²SCAN binds trivalent Yb too weakly, by about 0.6 eV for each Yb atom beyond its usual error, and divalent YbCl₂ by 0.4, in our tests against measurement."], "caution": "The crystal's structure or ground state is in some doubt; see the notes after the results.", "structure": {"cell": {"a": 4.027, "b": 15.313, "c": 10.621}, "sites": [["Cs", "4c", 0, 0.2632, 0.25], ["Yb", "4a", 0, 0, 0], ["Ga", "4c", 0, 0.5407, 0.25], ["S", "4c", 0, 0.9523, 0.25], ["S", "8f", 0, 0.3831, 0.569]], "relaxed_in": "r²SCAN+rVV10", "starting_structure": "a calculated one from the Open Quantum Materials Database"}, "values": {"mean_charges_e": {"Cs": 0.82, "Yb": 1.61, "Ga": 1.14, "S": -1.19}, "mean_basin_volumes_Å3": {"Cs": 37.3, "Yb": 15.5, "Ga": 13.1, "S": 32.6}}, "ground_state": {"method": "r²SCAN+rVV10", "program": "our DFT code", "energy_above_hull_meV_per_atom": 72, "magnetic_order": "ferromagnetic", "kind_of_order_is_decided_in_this_method": false}, "notes_on_the_results": {"notes": ["The remaining notes are on the crystal's structure and ground state.", "The magnetic order is undecided, since the lowest states are too close to rank with confidence. DFT often gives a metal weak moments that the real one lacks, so this one's may not be real.", "r²SCAN puts ytterbium's filled 4f states too high, which often closes a gap, and then makes its magnetic order unreliable. In that functional the crystal's electrons nearly fill whole bands, so the real one may well be a semiconductor.", "Spin–orbit coupling takes the ground state's density of states at the Fermi level from 0.55 to 1.43 per eV per atom. So large a change may come from a sharp peak, and is then unreliable.", "Its moment on Yb probably comes from its 4f states lying too high, since divalent Yb has none."]}, "run_times": {"this_property": ["Our DFT code, r²SCAN+rVV10 single point with Bader charges (12 atoms, 320 k-points, spin-polarised): 53 s on 16 vCPUs (Intel Xeon)."]}}